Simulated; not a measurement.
{"property": "core-level binding energies and their shifts (XPS)", "surface": "bare Al(111)", "species": "HfCp(NMe2)3 ((cyclopentadienyl)tris(dimethylamido)hafnium), adsorbed whole. 1 of its N is bonded to 1 Al of the surface.", "structure_from": "r²SCAN+rVV10 in our DFT code relaxed it, after a search with a learned potential. It's the lowest structure found in which the adsorbate stays whole, and its reactions, which may lead lower, weren't searched for. In that functional it lies at -0.90 eV from the clean slab and the free adsorbate.", "series": ["Core levels after adsorption of compounds of Hf on bare Al(111), changing the ligands", "Core levels after adsorption of HfCp(NMe2)3 on the close-packed faces of bare metals, changing the metal"], "slab": "The slab was cut from the bulk crystal, with 4 atomic layers. The lowest 2 are held at the bulk's places. Here its cell has 64 Al, Hf, 11 C, 23 H and 3 N in all, on 1.10 nm², which makes 0.91 of the added species per nm².", "definition": "A binding energy is the energy that takes one electron out of that atom's core shell, with the other electrons relaxed and the nuclei held, as in the main line of an X-ray photoelectron spectrum (XPS). It counts from the Fermi level. For a shift from a gas, the clean face's work function is added. A shift is this line less the other, so that a positive one is a higher binding energy. Its initial-state part is the change in the depth of the shell's Kohn–Sham level without a hole, and its final-state part is the rest, which is negative where the hole is better screened. Satellites, multiplets and vibrations are left out.", "method": "Plane-wave PAW DFT in VASP 6.6.1, in r²SCAN, RPBE and PBEsol, all on that one structure, with a cutoff of 450 eV, real-space projectors, Gaussian smearing of 0.15 eV, a Γ-centred 3×3 mesh, and the Coulomb kernel cut off across the vacuum. The PAW files are Al_GW, Hf_sv_GW, C, H and N_GW. Each energy is the difference of two self-consistent total energies, with and without the hole (ΔSCF). The hole is spherical and has no spin, and the rest of the core is frozen. The runs have no spin. The electron goes to the Fermi level. Our own classical correction, for a charge and its mirror image with the calculated dipole, takes out the repulsion of the hole's periodic images. Charges are Bader's, from critic2, and count the hole's own. They're only a rough guide to a shift, since a hole makes its atom's basin swell, and the border between two atoms of one element moves easily. So a species' gain of Bader electrons overstates what the hole draws from the slab, most of all where its atom is bonded to the surface. A bond here is a distance within about 0.4 Å of the sum of two covalent radii.", "scale": "The calculation gives only differences, so each functional is made to match one measured line of each element, which no shift depends on: Hf 4f7/2 at 14.2 eV from the Fermi level in hafnium (as given by the X-Ray Data Booklet); N 1s at 405.52 eV in NH3 gas (as given by Jana and Herbert, 2023); C 1s at 290.84 eV in CH4 gas (as given by Wang and Chong, 2025); Al 2p3/2 at 72.7 eV from the Fermi level in aluminium (as given by Preobrajenski et al., 2021).", "known_errors": "Our lab check was on faces of metals, clean and with atoms or small molecules. r²SCAN missed 19 measured shifts of the substrate's own top atoms by 0.07 eV on average, or 20% of their mean size (RPBE by 0.06 eV and PBEsol by 0.06 eV), and by 0.1 at most, and had the right sign in 15 of the 15 of 0.2 eV or more. It missed 34 binding energies by 0.20 eV on average, or 0.05% (RPBE by 0.26 eV and PBEsol by 0.27 eV), and by 0.7 at most. In a change of those from one species or surface to another it missed by 0.29 eV, or 23% of the changes' mean size. That met our own marks. It had no case like this one, with such a species on this sort of substrate, so these values' errors may be larger. A transition metal's own line in a compound is less sure: r²SCAN missed 6 measured shifts of Ti, Cr, Fe and Co between gases by 0.45 eV on average, or 18% (HSE06 by 0.30 eV). The scale of Hf is set in a metallic crystal, and carries over to other materials less well. On such scales r²SCAN's binding energies of gases were off from measurements by -0.1 to +0.1 eV for Sn, -1.2 to -0.3 eV for Ti, -1.1 to -0.3 eV for Cr, +0.3 to +0.4 eV for Fe and +0.2 to +0.9 eV for Co (at most 0.3%), and no other element was tested. A distance between such a line and another element's has that error too, and shifts between like compounds should be surer. On the molecules by which we chose the PAW files, r²SCAN's shifts differed on average from those of all-electron PySCF, whose whole core relaxes, by 0.04 eV for Hf (2%; 3 molecules; 0.25 eV in the final-state part alone), 0.04 eV for N (1%; 8 molecules; 0.02 eV in the final-state part alone), 0.05 eV for C (1%; 10 molecules; 0.03 eV in the final-state part alone) and 0.15 eV for Al (6%; 6 molecules; 0.09 eV in the final-state part alone). In tests on Al, Cu or Ru, a line moved by 0.02 eV on average and 0.07 at most with the holes twice as far apart, at the same coverage (6 holes, in PBEsol); by 0.01 eV on average and 0.02 at most with a finer k-mesh (6 holes, in PBEsol); by 0.04 eV on average and 0.14 at most with a cutoff of 600 eV and exact projectors (6 holes, in r²SCAN). At the top of a tall species the holes' distance moved one by 0.11 eV. No thicker slab of a metal was tested. No shift of a surface species from a free molecule was checked against measurements, and such a one also has the error of the face's vacuum level. The lines are for this coverage, and include the field of the species in the other cells. In three PBEsol tests outside metals, a quarter of the coverage moved a line by 0.14 to 0.37 eV, or 14 to 27% of the species' change to the vacuum level. A line also depends on its structure: bonds 0.02 Å shorter moved one molecule's Hf 4f by 0.22 eV.", "substrate": {"about": "Its own lines are of a hole in a supercell of 64 atoms of the bulk crystal, at the slab's calculated lattice. The scales' crystals have lattices of their own, so even a pure metal's line can differ a little from the one that sets its scale.", "binding_energy_eV": {"Al 2p3/2": {"r²SCAN": 72.65, "RPBE": 72.64, "PBEsol": 72.64}}, "clean_face's_work_function_eV": {"r²SCAN": 4.07, "RPBE": 3.97, "PBEsol": 4.1}, "work_function_with_the_species_in_r²SCAN_eV": 2.53}, "lines": [{"line": "Hf 4f7/2", "atom": "Hf1", "which_is": "Hf in HfCp(NMe2)3, bonded to 3 N and 5 C", "atoms_like_it_with_itself": 1, "bond_lengths_ang": {"N": [2.0, 2.05, 2.28], "C": [2.49, 2.49, 2.5, 2.51, 2.53]}, "height_over_the_clean_face's_outermost_heavy_atom_ang": 4.3, "doubt": "With a hole in every cell the work function is under 2 eV, so the species probably draws too many electrons. In one such test, putting the holes twice as far apart cut those by 30%, and the line by 0.11 eV. The hole draws much of an electron from the slab, although it lies over 4 Å above the surface. That state may be weak in a spectrum, whose main line would then lie higher.", "binding_energy_eV": {"r²SCAN": 16.55, "RPBE": 16.36, "PBEsol": 16.2}, "shifts": [{"from": "free HfCp(NMe2)3's Hf bonded to 3 N and 5 C", "eV": {"r²SCAN": 0.17, "RPBE": 0.09, "PBEsol": 0.13}, "initial-state_part_in_r²SCAN_eV": 2.05, "final-state_part_in_r²SCAN_eV": -1.88}], "in_r²SCAN": {"bader_charge_without_and_with_the_hole_e": [2.27, 2.07], "species'_gain_of_bader_electrons_with_the_hole": 0.84, "correction_for_the_hole's_images_already_included_eV": -0.01}}, {"line": "N 1s", "atom": "N2", "which_is": "N in HfCp(NMe2)3, bonded to 2 C and Hf, and to Al of the surface", "atoms_like_it_with_itself": 1, "bond_lengths_ang": {"C": [1.48, 1.49], "Hf": [2.28], "surface Al": [2.06]}, "height_over_the_clean_face's_outermost_heavy_atom_ang": 2.9, "doubt": "With a hole in every cell the work function is under 2 eV, so the species probably draws too many electrons. In one such test, putting the holes twice as far apart cut those by 30%, and the line by 0.11 eV.", "binding_energy_eV": {"r²SCAN": 399.4, "RPBE": 399.35, "PBEsol": 399.47}, "shifts": [{"from": "free HfCp(NMe2)3's N bonded to 2 C and Hf (the mean of 3 such atoms, at 402.88 eV in r²SCAN, which lie from 402.71 to 402.98)", "eV": {"RPBE": 0.49, "PBEsol": 0.49}, "initial-state_part_in_r²SCAN_eV": 2.46, "final-state_part_in_r²SCAN_eV": -1.87}], "in_r²SCAN": {"bader_charge_without_and_with_the_hole_e": [-1.43, -1.29], "species'_gain_of_bader_electrons_with_the_hole": 0.42, "correction_for_the_hole's_images_already_included_eV": -0.04}}, {"line": "C 1s", "atom": "C3", "which_is": "C in HfCp(NMe2)3, bonded to 3 H and N", "atoms_like_it_with_itself": 6, "bond_lengths_ang": {"H": [1.09, 1.1, 1.1], "N": [1.45]}, "height_over_the_clean_face's_outermost_heavy_atom_ang": 6.8, "doubt": "With a hole in every cell the work function is under 2 eV, so the species probably draws too many electrons. In one such test, putting the holes twice as far apart cut those by 30%, and the line by 0.11 eV. The hole draws much of an electron from the slab, although it lies over 4 Å above the surface. That state may be weak in a spectrum, whose main line would then lie higher.", "binding_energy_eV": {"r²SCAN": 287.19, "RPBE": 286.97, "PBEsol": 287.03}, "shifts": [{"from": "free HfCp(NMe2)3's C bonded to 3 H and N", "eV": {"r²SCAN": 0.51, "RPBE": 0.27, "PBEsol": 0.4}, "initial-state_part_in_r²SCAN_eV": 1.55, "final-state_part_in_r²SCAN_eV": -1.04}], "in_r²SCAN": {"bader_charge_without_and_with_the_hole_e": [0.36, -0.83], "species'_gain_of_bader_electrons_with_the_hole": 0.78, "range_of_the_like_atoms'_initial-state_shifts_from_this_one_eV": [-0.26, 0.17], "correction_for_the_hole's_images_already_included_eV": -0.02}}, {"line": "N 1s", "atom": "N4", "which_is": "N in HfCp(NMe2)3, bonded to 2 C and Hf", "atoms_like_it_with_itself": 2, "bond_lengths_ang": {"C": [1.45, 1.45], "Hf": [2.05]}, "height_over_the_clean_face's_outermost_heavy_atom_ang": 6.0, "doubt": "With a hole in every cell the work function is under 2 eV, so the species probably draws too many electrons. In one such test, putting the holes twice as far apart cut those by 30%, and the line by 0.11 eV. The hole draws much of an electron from the slab, although it lies over 4 Å above the surface. That state may be weak in a spectrum, whose main line would then lie higher.", "binding_energy_eV": {"r²SCAN": 399.39, "RPBE": 399.33, "PBEsol": 399.44}, "shifts": [{"from": "free HfCp(NMe2)3's N bonded to 2 C and Hf (the mean of 3 such atoms, at 402.88 eV in r²SCAN, which lie from 402.71 to 402.98)", "eV": {"r²SCAN": 0.58, "RPBE": 0.48, "PBEsol": 0.46}, "initial-state_part_in_r²SCAN_eV": 1.75, "final-state_part_in_r²SCAN_eV": -1.17}], "in_r²SCAN": {"bader_charge_without_and_with_the_hole_e": [-1.28, -1.2], "species'_gain_of_bader_electrons_with_the_hole": 0.7, "range_of_the_like_atoms'_initial-state_shifts_from_this_one_eV": [0.0, 0.17], "correction_for_the_hole's_images_already_included_eV": -0.13}}, {"line": "C 1s", "atom": "C5", "which_is": "C in HfCp(NMe2)3, bonded to H, 2 C and Hf", "atoms_like_it_with_itself": 5, "bond_lengths_ang": {"H": [1.08], "C": [1.42, 1.42], "Hf": [2.5]}, "height_over_the_clean_face's_outermost_heavy_atom_ang": 5.1, "doubt": "With a hole in every cell the work function is under 2 eV, so the species probably draws too many electrons. In one such test, putting the holes twice as far apart cut those by 30%, and the line by 0.11 eV. The hole draws much of an electron from the slab, although it lies over 4 Å above the surface. That state may be weak in a spectrum, whose main line would then lie higher.", "binding_energy_eV": {"r²SCAN": 285.73, "RPBE": 285.65, "PBEsol": 285.71}, "shifts": [{"from": "free HfCp(NMe2)3's C bonded to H, 2 C and Hf", "eV": {"r²SCAN": -0.13, "RPBE": -0.22, "PBEsol": -0.17}, "initial-state_part_in_r²SCAN_eV": 1.48, "final-state_part_in_r²SCAN_eV": -1.61}], "in_r²SCAN": {"bader_charge_without_and_with_the_hole_e": [-0.21, -1.29], "species'_gain_of_bader_electrons_with_the_hole": 0.74, "range_of_the_like_atoms'_initial-state_shifts_from_this_one_eV": [-0.15, 0.08], "correction_for_the_hole's_images_already_included_eV": -0.04}}, {"line": "Al 2p3/2", "atom": "Al6", "which_is": "surface Al bonded to 6 Al, and to N of the species", "atoms_like_it_with_itself": 1, "bond_lengths_ang": {"Al": [2.87, 2.88, 2.91, 2.91, 2.95, 2.96], "species N": [2.06]}, "height_over_the_clean_face's_outermost_heavy_atom_ang": 0.9, "binding_energy_eV": {"r²SCAN": 73.09, "RPBE": 73.11, "PBEsol": 73.11}, "shifts": [{"from": "the substrate's own line", "eV": {"r²SCAN": 0.44, "RPBE": 0.47, "PBEsol": 0.47}, "initial-state_part_in_r²SCAN_eV": 0.5, "final-state_part_in_r²SCAN_eV": -0.06}], "in_r²SCAN": {"bader_charge_without_and_with_the_hole_e": [0.62, -0.38], "correction_for_the_hole's_images_already_included_eV": 0.0}}], "agreement_of_the_functionals": {"shifts_whose_sign_they_agree_on": 5, "shifts_whose_sign_they_disagree_on": 0, "other_shifts_within_0.1_eV_of_zero_in_one_or_more": 1, "their_mean_span": "0.11 eV, or 28% of the shifts' mean size"}, "clean_face's_top_atoms'_binding_energies_in_r²SCAN_eV": ["Al bonded to 9 Al, 0.0 Å deep: 72.58", "Al bonded to 12 Al, 2.3 Å deep: 72.63"], "structure": {"about": "In Å, with z along the outward normal. The atoms with lines are numbered, and the rest of the species and the slab's nearest atoms follow.", "cell_ang": [[11.281, 0.0, 0.0], [-5.641, 9.77, 0.0], [0.0, 0.0, 25.0]], "atoms": ["Hf1 0.00 0.00 0.00", "N2 1.55 -0.89 -1.41", "C3 -0.40 -1.95 2.43", "N4 0.46 -1.04 1.70", "C5 -1.11 2.10 0.78", "Al6 1.27 -0.70 -3.45", "C 1.17 2.12 0.59", "C 0.62 2.33 -0.70", "C -0.79 2.33 -0.58", "C 0.10 1.98 1.51", "H 2.22 2.08 0.82", "H 1.18 2.49 -1.61", "H -1.49 2.45 -1.39", "H -2.10 2.02 1.20", "H 0.19 1.79 2.56", "C 1.69 -2.33 -1.09", "C 2.84 -0.27 -1.03", "H 0.82 -2.90 -1.45", "H 2.57 -2.75 -1.59", "H 1.79 -2.49 -0.01", "H 3.01 -0.36 0.05", "H 3.67 -0.78 -1.53", "H 2.87 0.78 -1.32", "C -1.87 -2.08 -0.54", "N -1.86 -0.62 -0.39", "C -3.20 -0.10 -0.55", "H -0.88 -2.50 -0.35", "H -2.56 -2.55 0.17", "H -2.16 -2.37 -1.56", "H -3.86 -0.44 0.26", "H -3.20 0.99 -0.57", "H -3.64 -0.44 -1.50", "C 1.66 -0.78 2.48", "H -0.60 -1.58 3.45", "H -1.35 -2.09 1.93", "H 0.08 -2.94 2.54", "H 2.29 -0.02 2.01", "H 2.27 -1.69 2.58", "H 1.41 -0.43 3.49", "Al 2.69 -3.14 -4.35", "Al 4.08 -0.72 -4.34", "Al -1.50 -0.71 -4.23", "Al -0.11 1.69 -4.28", "Al 2.68 1.69 -4.30", "Al -0.10 -3.13 -4.30", "Al -4.35 -0.72 -4.32", "Al -2.95 -3.16 -4.30", "Al 1.28 4.17 -4.29", "Al -2.94 1.72 -4.31", "Al -1.53 4.17 -4.30", "Al -0.10 0.08 -6.57", "Al 2.68 0.08 -6.62", "Al 1.29 -2.32 -6.62"]}, "run_times": ["the ground state of a slab in VASP, in PBEsol and then RPBE and then r²SCAN (102 atoms): 1,557 s on 16 vCPUs (AMD EPYC).", "a core hole of a slab in VASP, in PBEsol and then RPBE and then r²SCAN, 6 runs (102 atoms): 659 to 3,654 s each on 16 vCPUs (AMD EPYC, Intel Xeon)."]}